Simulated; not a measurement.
{"formula": "Al2AsP", "space_group": "P-4m2", "property": "point defect", "of": {"defect": "Al vacancy"}, "method": {"name": "r²SCAN supercell at one k-point, searched from several starting structures in PBEsol, corrected for its size, and set against HSE06's band edges", "program": "VASP 6.6.1, with our DFT code for the band edges and the permittivity, and pydefect 0.10.1 for the correction", "known_error": "This sort of defect wasn't checked systematically, but donors' levels deeper than 0.1 eV were 0.4 eV from measured ones on average, and anion vacancies' 0.6 eV, and localised holes were up to 0.8 eV too deep; formation energies were 0.5 eV off for Schottky and Frenkel pairs, nearly all in halides, and a like calculation of neutral oxygen vacancies was 0.8 eV off."}, "notes": ["Charges from +3 to −3 were calculated, in a supercell of 48 atoms whose images lie 10.4 Å apart. There, at one mean-value k-point, away from Γ, VASP relaxed 45 defect structures with PBEsol, and then, with r²SCAN, the best at each charge that the defect held. A relaxation stops, often at its first step in the second functional, once it is predicted to gain under 4 meV more in the first or 8 meV in the second, and that gain is counted. One that runs out of steps may have up to 50 meV left. The size correction (after Kumagai and Oba) uses a static permittivity of 9.8 to 9.9 by axis.", "At a charge of −1 or above, the vacancy's holes can bond the anions around it in many ways. So further starting structures brought those anions together, or moved one towards the empty site. The most promising new structures, if any, were also relaxed in r²SCAN, and count where it finds them clearly lower. A still lower one isn't ruled out.", "The remaining notes are on the crystal's structure and ground state.", "The gap in r²SCAN is typically 20 to 30% too narrow, by our tests."], "caution": "Some of these results are doubtful; see the notes after them.", "values": {"host_band_gap_eV": 1.92, "stable_charges": [3, 1, -1, -2], "further_charges_may_be_stable": true, "transition_levels": [{"charges": "+3/+1", "above_valence_band_eV": 0.58, "below_conduction_band_eV": 1.34}, {"charges": "+1/-1", "above_valence_band_eV": 0.93, "below_conduction_band_eV": 0.99}, {"charges": "-1/-2", "above_valence_band_eV": null, "below_conduction_band_eV": null}], "formation_energy_with_fermi_level_at_valence_band_top_eV": {"+3": 1.51, "+2": 2.16, "+1": 2.67, "0": 3.62, "-1": 4.53, "-2": 5.67, "-3": 7.63}, "formation_energy_with_fermi_level_in_mid_gap_eV": 3.57, "growth_for_these_energies": {"favours_the_defect": "most", "chemical_potentials_from_elements_at_0_K_eV": {"Al": -1.25}, "in_equilibrium_with": ["the phases into which the crystal would decompose, in its place", "elemental As", "solid AlAs from the Materials Project"]}, "opposite_growth": {"chemical_potentials_from_elements_at_0_K_eV": {"Al": 0.0}, "in_equilibrium_with": ["the phases into which the crystal would decompose, in its place", "elemental Al"], "adds_to_formation_energy_eV": 1.25}, "unpaired_electrons": {"+3": 0, "+1": 0, "-1": 2, "-2": 1}, "capture_of_a_carrier": {"charge_before": 0, "captures": "electron", "zero_phonon_line_eV": 1.02, "relaxation_energy_eV": 0.25, "mean_phonon_energy_meV": 27, "huang_rhys_factor": 9.2, "classical_barrier_to_nonradiative_capture_eV": 0.58, "emission_peak_if_radiative_eV": 0.76, "emission_width_at_300_K_eV": 0.28}}, "structure": {"cell": {"a": 3.943, "c": 5.578}, "sites": [["Al", "2g", 0, 0.5, 0.2581], ["As", "1a", 0, 0, 0], ["P", "1c", 0.5, 0.5, 0.5]], "relaxed_in": "r²SCAN", "starting_structure": "a calculated one, made by putting other elements into a structure from the Materials Project or the Crystallography Open Database and relaxing it with the learned potential PET-OMat"}, "ground_state": {"method": "r²SCAN", "program": "our DFT code", "energy_above_hull_meV_per_atom": 7, "magnetic_order": "none"}, "notes_on_the_results": {"notes": ["Aligned by the mean electrostatic potential, HSE06's valence-band top lies 0.28 eV below r²SCAN's, and its conduction-band bottom 0.05 eV above r²SCAN's, whose gap is 1.59 eV with the supercell's settings. Unless it is said below, a deep level stays put while those edges move, so its depth changes by that edge's shift.", "The level (+3/+1) takes more than one electron at once, but there the charge +2 lies 0.07 eV higher, so near that a negative U isn't shown. The level (+1/−1) takes more than one electron at once, but there the charge 0 lies 0.03 eV higher, so near that a negative U isn't shown. The level (−1/−2) isn't settled, since if the localised hole comes out too deep, it comes out too near the valence band. The crossing (−1/−3) doesn't depend on that, and lies 1.55 eV above the valence-band top.", "At a charge of −3, its 2 nearest P (at first 2.39 Å away) move about 0.05 Å inwards, and its 2 nearest As (at first 2.44 Å away) move about 0.2 Å inwards. At a charge of −1, with two unpaired electrons and 60% of the atoms' spin on two As, its 2 nearest P (at first 2.39 Å away) move about 0.05 Å inwards, and its 2 nearest As (at first 2.44 Å away) move by under 0.05 Å on average. At a charge of +1, one As atom nearby moves 2.3 Å, into the empty site, and then has 2 P at 2.40 Å and 1 As at 2.50 Å. At a charge of +3, one As atom nearby moves 2.3 Å, into the empty site, and then has 2 P at 2.39 Å and 1 As at 2.48 Å. At a charge of −2 the defect has the localised hole. 47% of its orbital is on one As, with 29% in all on two more As nearby. The first As's 3 bonds to Al, of 2.40 Å, lengthen by between 0.04 and 0.07 Å.", "These energies put the crystal 7 meV per atom above its competing phases of other formulas, which is within the functional's error, so it is taken as level with them, which narrows the chemical potentials' range or fixes them.", "At a charge of 0 the defect can capture an electron from the conduction-band bottom, which frees 1.02 eV. The atoms then move, by 2.8 amu^½ Å in mass-weighted distance, and give 0.25 eV to phonons, so the emission peaks at 0.76 eV. Of that relaxation, 0.06 eV is the correction for the cell's size, mostly for the ions' polarisation beyond it. The motion and its forces are only those within the cell. By the forces that set off that motion, the phonons' mean energy is 27 meV, and so the Huang–Rhys factor is 9.2. That makes the band 0.20 eV wide at half its height in the cold, and 0.28 eV at 300 K. The two states' parabolas cross 0.58 eV up, which is the classical barrier to capture without light. Any error in HSE06's gap passes into these energies. This capture is at the level (0/−1), 0.90 eV above the valence-band top and 1.02 eV below the conduction-band bottom. That isn't among the levels above, since the state at a charge of 0 misses being stable by 0.03 eV where it comes nearest. In that state, with three unpaired electrons and 75% of the atoms' spin on two P and two As, its 2 nearest P (at first 2.39 Å away) move about 0.15 Å outwards, and its 2 nearest As (at first 2.44 Å away) move about 0.1 Å inwards. Stiff modes rule the phonons' mean energy, so the Huang–Rhys factor is a lower bound. In our tests in GaN, this method's emission peaks were 0.15 to 0.9 eV too low.", "These numbers aren't settled, and are only for information. Counted from the valence-band top, the runs put the level (−1/−2) at 1.14 eV.", "The size correction reaches 2.3 eV, so the energy at a charge of −3 is less sure. Each charge's spin was chosen at a k-point that splits degenerate levels, and in PBEsol unless another came close there, so a higher one may be the true one. At a charge of +1 and +3 it has in effect become As on Al's site beside a vacancy of As. No barrier to that change was calculated, so a plain vacancy may persist, with other levels. Only the nearest neighbours are listed, so longer bonds may be left out.", "Another form of this crystal is 3 meV per atom lower, so this one may be unstable to a distortion that this supercell can't hold."]}, "run_times": {"this_property": ["Our DFT code, r²SCAN single point (4 atoms, 96 k-points): 5 s on 4 vCPUs (AMD EPYC).", "Our DFT code, HSE06 single point (4 atoms, 108 k-points): 10 s on 16 vCPUs (AMD EPYC).", "Our DFT code, r²SCAN single point with band energies (4 atoms, 216 k-points, bands at 4 k-points): 6 s on 4 vCPUs (AMD EPYC).", "Our DFT code, r²SCAN DFPT Γ-point phonons, permittivity and Born charges with their ground state (4 atoms, 245 k-points, 700-point k-mesh for the density and further k-points of its own for the field's response): 57 s on 4 vCPUs (AMD EPYC).", "pydefect, finite-size charge corrections, 55 runs: 2 to 3 s each on 4 vCPUs, summing to 2.1 min.", "Its runs, timed or not, include those on the perfect crystal, and any on an element, but not those behind its hull of competing phases."]}}